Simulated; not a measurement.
{"formula": "C8H4N4O2Pb", "space_group": "C222_1", "property": "Seebeck coefficient against doping and temperature", "of": {"carriers": "electrons"}, "method": {"name": "Boltzmann equation at a constant relaxation time, on r²SCAN's bands with spin–orbit coupling and without rVV10", "program": "The DFT code and BoltzTraP2 26.3.1", "known_error": "In our only tests with gaps over 1 eV in r²SCAN, on three oxides and TiCoSb, whose gaps reach 2.2 eV, it fell short of all 14 measured coefficients, typically by a third. Our checks add no k-points between the lines that a note describes, so a value can occasionally be off by several times what they show, above all where many bands cross near an edge, as in a supercell."}, "notes": ["Each mass is that of one parabolic band with as many electrons and the same conductivity or Seebeck coefficient.", "The values without an axis are for grains of all orientations side by side.", "While one sign of carrier conducts, the coefficient depends on how the relaxation time changes with energy, and not on its length. The second set of values has scattering in proportion to the density of states, which in doped crystals missed measurements by more, nearly always falling short, and sometimes had the wrong sign.", "The highest power factor is sought among the dopings of 10¹⁷ to 10²¹ per cm³ that give the coefficient the carriers' own sign, and leave the Fermi level within 0.5 eV of the gap.", "Doping only moves the Fermi level in the static crystal's bands, which is crude at 10²¹ per cm³. Phonon drag and polarons are left out, and whether the crystal can be so doped or so heated isn't calculated.", "The remaining notes are on the crystal's structure and ground state.", "The gap in r²SCAN+rVV10 is typically 20 to 30% too narrow, by our tests."], "caution": "Some of these results are doubtful; see the notes after them.", "structure": {"cell": {"a": 7.006, "b": 17.06, "c": 7.329}, "sites": [["Pb", "4b", 0, 0.0617, 0.25], ["C", "4b", 0, 0.56, 0.25], ["C", "4b", 0, 0.6455, 0.25], ["C", "4b", 0, 0.8087, 0.25], ["C", "4b", 0, 0.8954, 0.25], ["C", "8c", 0.1072, 0.3134, 0.6201], ["C", "8c", 0.1064, 0.2322, 0.62], ["O", "8c", 0.0164, 0.0672, 0.6018], ["N", "8c", 0.092, 0.4407, 0.2617], ["N", "8c", 0.1544, 0.485, 0.7287], ["H", "8c", 0.1837, 0.3456, 0.5154], ["H", "8c", 0.1905, 0.1999, 0.5209]], "relaxed_in": "r²SCAN+rVV10", "starting_structure": "a measured one from the Crystallography Open Database"}, "values": {"net_doping_per_cm3": [1e+18, 1e+19, 1e+20, 1e+21], "seebeck_coefficient_microvolt_per_K": {"300 K": [-717, -518, -320, -120], "600 K": [-762, -564, -365, -163], "900 K": [-785, -587, -388, -186]}, "seebeck_coefficient_with_scattering_by_density_of_states_microvolt_per_K": {"300 K": [-693, -495, -297, -105], "600 K": [-774, -575, -378, -186], "900 K": [-847, -649, -451, -263]}, "seebeck_coefficient_by_axis_microvolt_per_K": {"a": {"300 K": [-734, -536, -337, -139], "600 K": [-775, -577, -378, -176], "900 K": [-798, -599, -400, -199]}, "b": {"300 K": [-695, -497, -298, -94], "600 K": [-748, -550, -351, -151], "900 K": [-779, -581, -382, -183]}, "c": {"300 K": [-738, -540, -341, -140], "600 K": [-771, -572, -374, -170], "900 K": [-785, -587, -388, -184]}}, "conductivity_over_relaxation_time_1e18_per_ohm_m_s": {"300 K": [0.0024, 0.024, 0.23, 1.8], "600 K": [0.0013, 0.013, 0.13, 1.1], "900 K": [0.00089, 0.0089, 0.088, 0.78]}, "conductivity_over_relaxation_time_by_axis_1e18_per_ohm_m_s": {"a": {"300 K": [0.0011, 0.011, 0.11, 0.92], "600 K": [0.00067, 0.0067, 0.066, 0.58], "900 K": [0.00049, 0.0049, 0.048, 0.44]}, "b": {"300 K": [0.0035, 0.035, 0.34, 2.4], "600 K": [0.0016, 0.016, 0.16, 1.3], "900 K": [0.0011, 0.011, 0.1, 0.91]}, "c": {"300 K": [0.0026, 0.026, 0.26, 2.2], "600 K": [0.0016, 0.016, 0.15, 1.4], "900 K": [0.0011, 0.011, 0.11, 0.99]}}, "fermi_level_above_the_conduction_band_bottom_eV": {"300 K": [-0.17, -0.11, -0.05, 0.02], "600 K": [-0.39, -0.27, -0.15, -0.02], "900 K": [-0.62, -0.44, -0.26, -0.07]}, "conductivity_mass_in_electron_masses": {"300 K": [12, 12, 12, 15], "600 K": [22, 22, 22, 26], "900 K": [32, 32, 32, 36]}, "seebeck_mass_in_electron_masses": {"300 K": [5.6, 5.6, 5.5, 4.5], "600 K": [4.0, 4.0, 4.0, 3.5], "900 K": [3.2, 3.2, 3.2, 2.8]}, "highest_power_factor_over_relaxation_time_1e10_W_per_m_K2_s": {"300 K": 3.4, "600 K": 3.0, "900 K": 2.7}, "doping_at_that_power_factor_per_cm3": {"300 K": 4e+20, "600 K": 7e+20, "900 K": 9e+20}, "seebeck_coefficient_at_that_power_factor_microvolt_per_K": {"300 K": -197, "600 K": -201, "900 K": -200}, "gap_of_these_bands_eV": 3.67}, "ground_state": {"method": "r²SCAN+rVV10", "program": "dft", "energy_above_hull_meV_per_atom": 242, "magnetic_order": "none"}, "notes_on_the_results": {"notes": ["The electrons are so heavy that they may hop rather than move in bands, which the calculation assumes.", "The bands have a gap of 3.67 eV, against a gap of 3.70 eV without spin–orbit coupling.", "Within 0.3 eV of their bottom, the conduction bands have minima at the zone-boundary point k = (0, 1, 0) (one valley) and at the zone-boundary point k = (0.5, 0.5, 0.5) (one valley, 0.08 eV higher). Here k is in the reciprocal axes of the conventional cell. Valleys with a barrier of under 15 meV between them count as one. Where two bands cross, the interpolation can make the crossing look like a valley.", "The sums count the calculated bands' states within 1.2 eV of the band edges, with BoltzTraP2's limit on the Fermi function's argument (fd._FD_XMAX) set to 60. For the second set, our script finds the mean squared velocity at each energy in bins of 0.005 meV, on up to eight randomly shifted k-meshes.", "BoltzTraP2 interpolated the bands from 219 k-points that symmetry leaves distinct, and misses further points near the edges by about 1 meV. The crystal's lattice planes lie up to 8.5 Å apart, so each k-point near a band edge was put on a line of 16 across the zone, at right angles to those planes. As a check, the sums were repeated with lines of half as many, and with a Fourier series that is smoother from one line to the next, each time with other random shifts. That changes the given tables of Seebeck coefficients and conductivities by 3% or less, with a coefficient's size taken as at least 86 μV/K and at most 500.", "The remaining notes are on the crystal's structure and ground state.", "Its volume ends 5% smaller than in the measured structure from which it began."]}, "run_times": {"this_property": ["r²SCAN single point (38 atoms, 24 k-points): 16 s on 4 vCPUs (AMD EPYC).", "r²SCAN single point (38 atoms, 96 k-points): 15 s on 16 vCPUs (AMD EPYC).", "r²SCAN single point with band energies, 4 runs (38 atoms, 24 k-points): from 12 s (bands at 10 k-points) to 24 s (bands at 41 k-points) on 16 vCPUs (AMD EPYC), summing to 72 s.", "r²SCAN+SOC single point with band energies, 3 runs (38 atoms, 24 k-points): from 28 s (bands at 24 k-points) to 67 s (bands at 82 k-points) on 16 vCPUs (AMD EPYC), summing to 2.1 min.", "r²SCAN+SOC single point with band energies (38 atoms, 24 k-points, bands at 106 k-points): 8.4 min on 16 vCPUs (Intel Xeon).", "BoltzTraP2, band interpolation and Boltzmann transport, 3 runs (38 atoms, 36 bands): from 29 s (219 irreducible k-points) to 36 s (152 irreducible k-points) on 4 vCPUs (AMD EPYC), summing to 97 s.", "BoltzTraP2, band interpolation and search for valleys (38 atoms, 36 bands, 119 irreducible k-points): 3 s on 4 vCPUs (Intel Xeon).", "Together these used 3.3 vCPU-hours."]}}